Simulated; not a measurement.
{"series": "Al0.75Sc0.25N with 3n Mg on cation sites and n anion vacancies, in a cell of 48 formula units, stress-free", "what_changes": "the number n", "about": "These values are gathered from the members' own records, and the series may have further members that aren't given here. A pair of members is compared in the methods that have both. The methods disagree on it if two put it in opposite orders, each by more than any stated margin, and it's otherwise too close to tell if one is within that margin. Signs are counted likewise. A percentage is null where the mean size is within the margin. Agreement between methods doesn't show that they're right.", "quantities": [{"quantity": "the rock salt phase's energy over the wurtzite phase's, in meV per formula unit", "methods_and_checks": ["DFT, from structures that the learned potential PET-MAD proposed. Each semilocal functional has its own relaxations, and any other method is a single point on those of r²SCAN+rVV10. Rock salt's cations are always quasi-random. The nearest checks against measurements follow, for r²SCAN+rVV10. The dopant's share past which rock salt is lower than wurtzite, against where it first appears in films: 33% off on 4 values (mark 25%). This missed our marks. It's 49% against 35 to 40% in AlScN, 37% against 58% in ZnMgO, and 19% against 30% in AlCrN."], "members": [{"member": "n = 0 (Al36Sc12N48)", "r²SCAN+rVV10": 157.7, "r²SCAN": 202.4, "PBEsol": 74.5, "LDA": 53.4, "HSE06": 160.3}, {"member": "n = 1 (Al33Sc12Mg3N47)", "r²SCAN+rVV10": 106.1, "r²SCAN": 149.6, "PBEsol": 32.6, "LDA": 10.0, "HSE06": 113.6}, {"member": "n = 2 (Al30Sc12Mg6N46)", "r²SCAN+rVV10": 47.2, "r²SCAN": 89.5, "PBEsol": -17.2, "LDA": -41.6, "HSE06": 58.4}, {"member": "n = 3 (Al27Sc12Mg9N45)", "note": "The wurtzite phase isn't kept in PBEsol and LDA.", "r²SCAN+rVV10": -22.4, "r²SCAN": 15.8, "HSE06": -9.5}], "agreement": {"margin": 2.0, "all methods": {"on_each_member's_sign": {"agree": 2, "disagree": 2}, "on_each_pair's_order": {"agree": 6, "disagree": 0}}, "r²SCAN against r²SCAN+rVV10": {"on_each_member's_sign": {"agree": 3, "disagree": 1}, "on_each_pair's_order": {"agree": 6, "disagree": 0}, "mean_difference": 42.2, "mean_absolute_difference_as_percent_of_the_mean_size": 50.6, "mean_absolute_difference_in_changes_between_members_as_percent_of_their_mean_size": 3.5}, "HSE06 against r²SCAN+rVV10": {"on_each_member's_sign": {"agree": 4, "disagree": 0}, "on_each_pair's_order": {"agree": 6, "disagree": 0}, "mean_difference": 8.55, "mean_absolute_difference_as_percent_of_the_mean_size": 10.3, "mean_absolute_difference_in_changes_between_members_as_percent_of_their_mean_size": 5.8}, "PBEsol against r²SCAN+rVV10": {"on_each_member's_sign": {"agree": 2, "disagree": 1}, "on_each_pair's_order": {"agree": 3, "disagree": 0}, "mean_difference": -73.7, "mean_absolute_difference_as_percent_of_the_mean_size": 71.1, "mean_absolute_difference_in_changes_between_members_as_percent_of_their_mean_size": 17.0}, "LDA against r²SCAN+rVV10": {"on_each_member's_sign": {"agree": 2, "disagree": 1}, "on_each_pair's_order": {"agree": 3, "disagree": 0}, "mean_difference": -96.4, "mean_absolute_difference_as_percent_of_the_mean_size": 93.0, "mean_absolute_difference_in_changes_between_members_as_percent_of_their_mean_size": 14.0}}}, {"quantity": "the wurtzite phase's gap, in eV", "methods_and_checks": ["DFT, from structures that the learned potential PET-MAD proposed. Each semilocal functional has its own relaxations, and any other method is a single point on those of r²SCAN+rVV10. The gap counts a defect's level. The nearest checks against measurements follow. The HSE06 gap, against AlScN, AlBN, AlYN and ZnMgO films: 12% off on 13 values (mark 10%); the changes are 39% off; 7 of 8 go the right way. This missed our marks."], "members": [{"member": "n = 0 (Al36Sc12N48)", "r²SCAN+rVV10": 3.93, "r²SCAN": 3.97, "PBEsol": 3.43, "LDA": 3.4, "HSE06": 4.81}, {"member": "n = 1 (Al33Sc12Mg3N47)", "r²SCAN+rVV10": 1.71, "r²SCAN": 1.79, "PBEsol": 1.39, "LDA": 1.39, "HSE06": 2.38}, {"member": "n = 2 (Al30Sc12Mg6N46)", "r²SCAN+rVV10": 1.7, "r²SCAN": 1.78, "PBEsol": 1.35, "LDA": 1.37, "HSE06": 2.37}, {"member": "n = 3 (Al27Sc12Mg9N45)", "note": "The wurtzite phase isn't kept in PBEsol and LDA.", "r²SCAN+rVV10": 1.39, "r²SCAN": 1.55, "HSE06": 1.98}], "agreement": {"margin": 0.03, "all methods": {"on_each_member's_sign": {"agree": 4, "disagree": 0}, "on_each_pair's_order": {"agree": 5, "disagree": 0, "too_close_to_tell": 1}}, "r²SCAN against r²SCAN+rVV10": {"on_each_member's_sign": {"agree": 4, "disagree": 0}, "on_each_pair's_order": {"agree": 5, "disagree": 0, "too_close_to_tell": 1}, "mean_difference": 0.09, "mean_absolute_difference_as_percent_of_the_mean_size": 4.1, "mean_absolute_difference_in_changes_between_members_as_percent_of_their_mean_size": 4.7}, "HSE06 against r²SCAN+rVV10": {"on_each_member's_sign": {"agree": 4, "disagree": 0}, "on_each_pair's_order": {"agree": 5, "disagree": 0, "too_close_to_tell": 1}, "mean_difference": 0.702, "mean_absolute_difference_as_percent_of_the_mean_size": 32.2, "mean_absolute_difference_in_changes_between_members_as_percent_of_their_mean_size": 11.4}, "PBEsol against r²SCAN+rVV10": {"on_each_member's_sign": {"agree": 3, "disagree": 0}, "on_each_pair's_order": {"agree": 2, "disagree": 0, "too_close_to_tell": 1}, "mean_difference": -0.39, "mean_absolute_difference_as_percent_of_the_mean_size": 15.9, "mean_absolute_difference_in_changes_between_members_as_percent_of_their_mean_size": 8.1}, "LDA against r²SCAN+rVV10": {"on_each_member's_sign": {"agree": 3, "disagree": 0}, "on_each_pair's_order": {"agree": 2, "disagree": 0, "too_close_to_tell": 1}, "mean_difference": -0.393, "mean_absolute_difference_as_percent_of_the_mean_size": 16.1, "mean_absolute_difference_in_changes_between_members_as_percent_of_their_mean_size": 9.4}}}, {"quantity": "the barrier to uniform reversal by the layered hexagonal structure, in meV per formula unit", "methods_and_checks": ["DFT, from structures that the learned potential PET-MAD proposed. Each semilocal functional has its own relaxations, and any other method is a single point on those of r²SCAN+rVV10. A barrier is its top over the starting state, so it leaves out the larger climb from any lower structure on the way. Barriers have no measured values. The nearest checks against measurements follow, for r²SCAN+rVV10. The steepest slope of a uniform reversal's energy against its polarisation, in stress-free cells, against alloy films' coercive fields: 4.0 times as large on 9 values (mark 50%). This missed our marks. In clamped AlScN it's 6 times. Films switch by nuclei and moving walls. That slope's relative changes, against those of coercive fields: the changes are 39% off; 12 of 14 go the right way. This met our marks."], "members": [{"member": "n = 0 (Al36Sc12N48)", "r²SCAN+rVV10": 117.4, "r²SCAN": 126.8, "PBEsol": 85.4, "LDA": 79.8, "HSE06": 115.3}, {"member": "n = 1 (Al33Sc12Mg3N47)", "r²SCAN+rVV10": 90.4, "r²SCAN": 99.3, "PBEsol": 63.0, "LDA": 57.3, "HSE06": 90.4}, {"member": "n = 2 (Al30Sc12Mg6N46)", "note": "Its own record lists a doubt. In LDA, the reversed state of the route by the layered hexagonal structure flattened into the non-polar layered structure.", "r²SCAN+rVV10": 62.0, "r²SCAN": 70.4, "PBEsol": 40.7, "HSE06": 63.9}, {"member": "n = 3 (Al27Sc12Mg9N45)", "note": "No value, as the reversed state had 1 of its 24 columns turn back."}], "agreement": {"margin": 2.0, "all methods": {"on_each_member's_sign": {"agree": 3, "disagree": 0}, "on_each_pair's_order": {"agree": 3, "disagree": 0}}, "r²SCAN against r²SCAN+rVV10": {"on_each_member's_sign": {"agree": 3, "disagree": 0}, "on_each_pair's_order": {"agree": 3, "disagree": 0}, "mean_difference": 8.9, "mean_absolute_difference_as_percent_of_the_mean_size": 9.9, "mean_absolute_difference_in_changes_between_members_as_percent_of_their_mean_size": 1.8}, "PBEsol against r²SCAN+rVV10": {"on_each_member's_sign": {"agree": 3, "disagree": 0}, "on_each_pair's_order": {"agree": 3, "disagree": 0}, "mean_difference": -26.9, "mean_absolute_difference_as_percent_of_the_mean_size": 29.9, "mean_absolute_difference_in_changes_between_members_as_percent_of_their_mean_size": 19.3}, "HSE06 against r²SCAN+rVV10": {"on_each_member's_sign": {"agree": 3, "disagree": 0}, "on_each_pair's_order": {"agree": 3, "disagree": 0}, "mean_difference": -0.0667, "mean_absolute_difference_as_percent_of_the_mean_size": 1.5, "mean_absolute_difference_in_changes_between_members_as_percent_of_their_mean_size": 7.2}, "LDA against r²SCAN+rVV10": {"on_each_member's_sign": {"agree": 2, "disagree": 0}, "on_each_pair's_order": {"agree": 1, "disagree": 0}, "mean_difference": -35.4, "mean_absolute_difference_as_percent_of_the_mean_size": 34.0, "mean_absolute_difference_in_changes_between_members_as_percent_of_their_mean_size": 16.7}}}, {"quantity": "the barrier on the lowest free path found, in meV per formula unit", "methods_and_checks": ["DFT, from structures that the learned potential PET-MAD proposed. Each semilocal functional has its own relaxations, and any other method is a single point on those of r²SCAN+rVV10. A barrier is its top over the starting state, so it leaves out the larger climb from any lower structure on the way. On a free path the rows of atoms needn't reverse in step, so its barrier depends on the cell's size. The main method is r²SCAN+rVV10. The other methods have only the saddle that is highest in the main one. Barriers have no measured values. The nearest checks against measurements follow, for r²SCAN+rVV10. The steepest slope of a uniform reversal's energy against its polarisation, in stress-free cells, against alloy films' coercive fields: 4.0 times as large on 9 values (mark 50%). This missed our marks. In clamped AlScN it's 6 times. Films switch by nuclei and moving walls. That slope's relative changes, against those of coercive fields: the changes are 39% off; 12 of 14 go the right way. This met our marks."], "members": [{"member": "n = 0 (Al36Sc12N48)", "r²SCAN+rVV10": 75.2, "r²SCAN": 73.2, "PBEsol": 71.4, "LDA": 73.4, "HSE06": 72.3}, {"member": "n = 1 (Al33Sc12Mg3N47)", "r²SCAN+rVV10": 65.4, "r²SCAN": 63.9, "PBEsol": 60.1, "LDA": 59.2, "HSE06": 63.5}, {"member": "n = 2 (Al30Sc12Mg6N46)", "r²SCAN+rVV10": 34.0, "r²SCAN": 43.1, "PBEsol": 16.9, "LDA": 10.8, "HSE06": 36.7}, {"member": "n = 3 (Al27Sc12Mg9N45)", "note": "No value, for a reason that its own record gives."}], "agreement": {"margin": 2.0, "all methods": {"on_each_member's_sign": {"agree": 3, "disagree": 0}, "on_each_pair's_order": {"agree": 3, "disagree": 0}}, "r²SCAN against r²SCAN+rVV10": {"on_each_member's_sign": {"agree": 3, "disagree": 0}, "on_each_pair's_order": {"agree": 3, "disagree": 0}, "mean_difference": 1.87, "mean_absolute_difference_as_percent_of_the_mean_size": 7.2, "mean_absolute_difference_in_changes_between_members_as_percent_of_their_mean_size": 26.9}, "PBEsol against r²SCAN+rVV10": {"on_each_member's_sign": {"agree": 3, "disagree": 0}, "on_each_pair's_order": {"agree": 3, "disagree": 0}, "mean_difference": -8.73, "mean_absolute_difference_as_percent_of_the_mean_size": 15.0, "mean_absolute_difference_in_changes_between_members_as_percent_of_their_mean_size": 32.3}, "LDA against r²SCAN+rVV10": {"on_each_member's_sign": {"agree": 3, "disagree": 0}, "on_each_pair's_order": {"agree": 3, "disagree": 0}, "mean_difference": -10.4, "mean_absolute_difference_as_percent_of_the_mean_size": 17.9, "mean_absolute_difference_in_changes_between_members_as_percent_of_their_mean_size": 51.9}, "HSE06 against r²SCAN+rVV10": {"on_each_member's_sign": {"agree": 3, "disagree": 0}, "on_each_pair's_order": {"agree": 3, "disagree": 0}, "mean_difference": -0.7, "mean_absolute_difference_as_percent_of_the_mean_size": 4.3, "mean_absolute_difference_in_changes_between_members_as_percent_of_their_mean_size": 13.6}}}, {"quantity": "the polarisation that reverses by the layered hexagonal structure, in μC/cm²", "methods_and_checks": ["DFT, from structures that the learned potential PET-MAD proposed. Each semilocal functional has its own relaxations, and any other method is a single point on those of r²SCAN+rVV10. The nearest checks against measurements follow, for r²SCAN+rVV10. The polarisation, against the remanent one of AlScN, AlBN, AlYN, AlGdN, GaScN and ZnMgO films: 7% off on 15 values (mark 10%); the changes are 37% off; 6 of 6 go the right way. This met our marks."], "members": [{"member": "n = 0 (Al36Sc12N48)", "r²SCAN+rVV10": 116.9, "r²SCAN": 117.3, "PBEsol": 115.6, "LDA": 116.6}, {"member": "n = 1 (Al33Sc12Mg3N47)", "r²SCAN+rVV10": 107.7, "r²SCAN": 108.5, "PBEsol": 106.3, "LDA": 106.7}, {"member": "n = 2 (Al30Sc12Mg6N46)", "note": "Its own record lists a doubt. In LDA, the reversed state of the route by the layered hexagonal structure flattened into the non-polar layered structure.", "r²SCAN+rVV10": 99.2, "r²SCAN": 100.6, "PBEsol": 96.4}, {"member": "n = 3 (Al27Sc12Mg9N45)", "note": "No value, as the reversed state had 1 of its 24 columns turn back."}], "agreement": {"margin": 0.3, "all methods": {"on_each_member's_sign": {"agree": 3, "disagree": 0}, "on_each_pair's_order": {"agree": 3, "disagree": 0}}, "r²SCAN against r²SCAN+rVV10": {"on_each_member's_sign": {"agree": 3, "disagree": 0}, "on_each_pair's_order": {"agree": 3, "disagree": 0}, "mean_difference": 0.867, "mean_absolute_difference_as_percent_of_the_mean_size": 0.8, "mean_absolute_difference_in_changes_between_members_as_percent_of_their_mean_size": 5.6}, "PBEsol against r²SCAN+rVV10": {"on_each_member's_sign": {"agree": 3, "disagree": 0}, "on_each_pair's_order": {"agree": 3, "disagree": 0}, "mean_difference": -1.83, "mean_absolute_difference_as_percent_of_the_mean_size": 1.7, "mean_absolute_difference_in_changes_between_members_as_percent_of_their_mean_size": 8.5}, "LDA against r²SCAN+rVV10": {"on_each_member's_sign": {"agree": 2, "disagree": 0}, "on_each_pair's_order": {"agree": 1, "disagree": 0}, "mean_difference": -0.65, "mean_absolute_difference_as_percent_of_the_mean_size": 0.6, "mean_absolute_difference_in_changes_between_members_as_percent_of_their_mean_size": 7.6}}}]}